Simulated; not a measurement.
{"formula": "Er3Ni7B2", "space_group": "P6_3/mmc", "property": "electric field gradients and quadrupole couplings", "method": {"name": "r²SCAN", "program": "our DFT code", "known_error": "In our tests on 74 crystals, 83 quadrupole couplings of various elements lay typically 10% from the measured ones, and within 25% four times in five, though small ones can be far off."}, "notes": ["The gradients are for atoms at rest. Vzz is the tensor's principal value of largest size. A coupling is the size of eQVzz/h, for the isotope's tabulated quadrupole moment Q (Stone, IAEA, INDC(NDS)-0833, 2021). A site's number counts its element's sites in the structure's order.", "In our tests on five metals of lanthanides with 4f in the core, each relaxed in both codes, our DFT code's and VASP's gradients at atoms other than the lanthanide and Pt differed by up to a quarter, and small ones and their asymmetries by more.", "Any hyperfine field from the 4f moments of Er is left out.", "The remaining notes are on the crystal's structure and ground state.", "Er is calculated as trivalent, with its 4f electrons held in the core, so their moment and levels are left out. Its PAW file is pslibrary's, regenerated with an added f projector that was set by agreement with VASP."], "caution": "Some of these results are doubtful; see the notes after them.", "values": {"sites": {"Er1": {"Vzz_1e21_V_per_m2": null}, "Er2": {"Vzz_1e21_V_per_m2": null}, "Ni1": {"Vzz_1e21_V_per_m2": -2.69, "asymmetry": 0.0, "isotope": "61Ni", "quadrupole_coupling_size_MHz": 10.5, "highest_NQR_line_MHz": 5.27}, "Ni2": {"Vzz_1e21_V_per_m2": -1.42, "asymmetry": 0.13, "isotope": "61Ni", "quadrupole_coupling_size_MHz": 5.56, "highest_NQR_line_MHz": 2.79}, "B1": {"Vzz_1e21_V_per_m2": -0.32, "asymmetry": 0.0, "Vzz_axis": "along c", "isotope": "11B", "quadrupole_coupling_size_MHz": 0.311, "highest_NQR_line_MHz": 0.155}, "B2": {"Vzz_1e21_V_per_m2": -0.44, "asymmetry": 0.0, "Vzz_axis": "along c", "isotope": "11B", "quadrupole_coupling_size_MHz": 0.432, "highest_NQR_line_MHz": 0.216}}}, "structure": {"cell": {"a": 5.006, "c": 14.109}, "sites": [["Er", "2c", "1/3", "2/3", 0.25], ["Er", "4f", "1/3", "2/3", 0.0322], ["Ni", "2a", 0, 0, 0], ["Ni", "12k", 0.1655, 0.331, 0.6485], ["B", "2b", 0, 0, 0.25], ["B", "2d", "1/3", "2/3", 0.75]], "relaxed_in": "r²SCAN", "starting_structure": "a calculated one from the Materials Project"}, "ground_state": {"method": "r²SCAN", "program": "our DFT code", "energy_above_hull_meV_per_atom": 0, "magnetic_order_without_4f_moments": "none"}, "notes_on_the_results": {"notes": ["In 10²¹ V/m², Vzz comes out as +24.1 (asymmetry 0.00) at Er1 and −3.31 (asymmetry 0.00) at Er2. That isn't given as a value, since the 4f electrons are frozen as a round shell, which leaves out their own gradient.", "By Löwdin's projections, B1's p orbital along the axis of Vzz holds 0.97 electrons, and the two across it 0.92 each on average; B2's p orbital along the axis of Vzz holds 1.01 electrons, and the two across it 0.92 each on average. These counts move charge from anions to cations, so they compare only between sites with like neighbours, and to about 0.03 electron. In our tests an imbalance of under 0.2 electron followed the gradient poorly.", "The gradient at Ni1 and Ni2 is less sure than the known error says. In our repeats of gradients over 0.3 × 10²¹ V/m² that passed our other checks, our DFT code's and VASP's sizes differed by over a quarter at 17 of 48 sites of Ni and 12 of 44 of Ir, against 4% of all others.", "At Ni1 and Ni2, a coarser mesh of k-points may change the gradient by up to a quarter, or by 0.04 × 10²¹ V/m² where it is small."]}, "run_times": {"this_property": ["Our DFT code, r²SCAN single point with electric field gradients, 2 runs (24 atoms): 13 s (400 k-points) and 18 s (845 k-points) on 16 vCPUs (AMD EPYC).", "Our DFT code, r²SCAN single point (24 atoms, 400 k-points): 17 s on 16 vCPUs (AMD EPYC).", "Together these used 13 vCPU-minutes."]}}